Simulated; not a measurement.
{"formula": "Ba2OF2", "space_group": "Ibam", "property": "band gap under pressure", "method": {"name": "r²SCAN, from cells of slightly less and more volume with the shape and atoms relaxed, at 0 K", "program": "dft", "known_error": "In our tests of r²SCAN on nine mostly stiff crystals without moments, the gap's dE/d ln V was on average 1.0 eV from the measured one and its dE/dP 7 meV per GPa, though a soft crystal's error per GPa can be many times that."}, "notes": ["The remaining notes are on the crystal's structure and ground state.", "The gap in r²SCAN is typically 20 to 30% too narrow, by our tests."], "structure": {"cell": {"a": 6.622, "b": 10.896, "c": 6.546}, "sites": [["Ba", "8j", 0.1845, 0.1362, 0], ["O", "4a", 0, 0, 0.25], ["F", "8g", 0, 0.3003, 0.25]], "relaxed_in": "r²SCAN", "starting_structure": "a calculated one from the Alexandria database"}, "values": {"gap_slope_with_pressure_meV_per_GPa": 185, "gap_slope_with_log_volume_eV": -5.53, "least_direct_gap_slope_with_log_volume_eV": -5.47, "hydrostatic_bulk_modulus_GPa": 29.9}, "ground_state": {"method": "r²SCAN", "program": "dft", "energy_above_hull_meV_per_atom": 75, "band_gap_eV": 3.35, "magnetic_order": "none"}, "notes_on_the_results": {"notes": ["With 2% less and more volume (steps of 0.02 in ln V), and the shape and atoms relaxed, the pressure changes by +0.58 and −0.62 GPa, which is a bulk modulus of 29.9 GPa. Each 1% of volume changes a by −0.09%, b by 0.98% and c by 0.11%.", "The r²SCAN gap changes by +114 meV when squeezed and by −107 meV when stretched, so dE/d ln V is −5.53 eV and dE/dP is 185.1 meV per GPa.", "The least direct gap changes by +113 meV when squeezed and by −106 meV when stretched, so its dE/d ln V is −5.47 eV and its dE/dP is 183.3 meV per GPa."]}, "run_times": {"this_property": ["r²SCAN relaxation in a fixed cell, 8 runs (10 atoms, 180 k-points): from 5 s (1 step) to 11 s (4 steps) on 16 vCPUs (AMD EPYC), summing to 70 s.", "r²SCAN single point with band energies, 3 runs (10 atoms, bands at 46 k-points): from 12 s (48 k-points) to 13 s (36 k-points) on 4 vCPUs (AMD EPYC), summing to 37 s.", "Together these used 21 vCPU-minutes."]}}